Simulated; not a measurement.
{"guest": "In", "face": "δ-Ni₂Si(100)", "about": "In in place of Si, from the face inwards. That bears on whether it gathers at the face of a growing film of Ni2Si, or is buried in it. The face was cut from the crystal with a = 5.02, b = 3.71, c = 7.04 Å, with Ni outermost.", "method": "Plane-wave PAW DFT in VASP 6.6.1, with its usual datasets at 450 eV. rev-vdW-DF2 made the structures, from the proposals of the learned potential PET-MAD. RPBE, BEEF-vdW and r²SCAN+rVV10 are single points on those, with all lengths scaled to each one's own lattice. The face is an ideal one, in a small cell with no other defect, and energies are electronic unless they say otherwise. The slab is Ni40Si20, 11.9 Å thick with its lowest 24 atoms held, in a cell of 0.52 nm² by 25.6 Å. Its k-mesh is 3×3 for structures and 4×5 shifted for energies, which are extrapolated from a Gaussian smearing of 0.2 eV, and have a dipole correction. The slab's runs have no spin, and each state was tested for a magnet from one start in rev-vdW-DF2. As the clean slab relaxed, an atom moved by 0.44 Å from the ideal cut. Against rev-vdW-DF2's, lengths are +1.2% in RPBE, +0.7% in BEEF-vdW, -0.9% in r²SCAN+rVV10. The guest is counted from InH3 less 3/2 H2, in the gas, and the atom that it replaces from solid Si, which needn't be in equilibrium with this compound.", "search": "One Si atom was replaced in each of 3 of its planes. At each site, PET-MAD relaxed 32 starts up to 1.5 Å off the site, and DFT the lowest one or two that stayed within 2.4 Å of it and left the other atoms on theirs. Any structure in which whole planes of the film had slid was set aside, even if lower, since these values are for the unfaulted film. The guest may be lower between the atoms, on top of the face, or where a neighbour has filled the site, none of which is sought here, and nor is any barrier.", "known_errors": ["Our check against measurements, mostly quoted ones, had only lone atoms in pure metals, with no halogen and only two on a lattice site. It added the interstitials' zero-point energies. For the deepest H's energy against the enthalpy of solution in the bulk, in 14 cases (H), rev-vdW-DF2 was off by a mean 0.11 eV (24% of their mean size), and by 21% in the changes between them, which met our mark. The first figure is 42% in RPBE, 52% in BEEF-vdW and 23% in r²SCAN+rVV10. For the face's state against the deepest, beside the enthalpy of segregation, in 15 cases (C, S, Si and H), rev-vdW-DF2 was off by a mean 0.29 eV (23% of their mean size), and by 56% in the changes between them, which missed our mark. The first figure is 25% in RPBE, 25% in BEEF-vdW and 30% in r²SCAN+rVV10. Those on a lattice site were off by 0.70 eV (50%) and 0.75 eV (79%), against measurements that we had marked beforehand as weak.", "In random samples, the differences between a case's states and tops moved by a mean 0.01 eV (1% of their mean size) and at most 0.10 eV, in 174 cases, with two more k-points each way in rev-vdW-DF2. Lone atoms' formation energies then moved by a mean 0.01 eV (1% of their mean size) and at most 0.14 eV, in 171 cases. The Bader charges' grid wasn't tested.", "Our DFT code, a second code with its own datasets, differed on the energies between states and tops by a mean 0.02 eV (1% of their mean size) and at most 0.14 eV, in 122 cases, and in r²SCAN+rVV10 by a mean 0.02 eV (1% of their mean size) and at most 0.15 eV, in 122 cases. It didn't repeat the formation energies.", "On lattice sites, a larger slab moved those differences in rev-vdW-DF2 by a mean 0.11 eV (13% of their mean size) and at most 0.53 eV, in 18 cases, and the formation energies by a mean 0.09 eV (5% of their mean size) and at most 0.59 eV, in 20 cases.", "Between the atoms, a larger slab moved those differences in rev-vdW-DF2 by a mean 0.08 eV (4% of their mean size) and at most 0.37 eV, in 9 cases, and the formation energies by a mean 0.05 eV (4% of their mean size) and at most 0.20 eV, in 9 cases.", "With three times the starts, on the same potential, 1 of 119 states and 1 of 15 tops were new or over 0.05 eV lower."], "sites": [{"site_under_the_outermost_atoms_Å": 0.6, "the_guest_lies": "beside or over the vacancy, rather than in it", "formation_energy_eV": {"rev-vdW-DF2": -1.18, "RPBE": -0.76, "BEEF-vdW": -1.12, "r²SCAN+rVV10": -1.03, "range": "0.42 eV, 41% of their mean size", "signs": "agree"}, "energy_over_that_at_3.5_Å_eV": {"rev-vdW-DF2": -1.0, "RPBE": -1.02, "BEEF-vdW": -1.08, "r²SCAN+rVV10": -1.06, "range": "0.08 eV, 8% of their mean size", "signs": "agree"}, "in_rev-vdW-DF2": {"move_off_the_site_Å": 0.87, "height_over_the_clean_face's_outermost_atoms_Å": 0.24, "nearest_neighbours_Å": {"Ni": [2.5, 2.5, 2.53, 2.53, 2.77, 2.94]}, "bader_charge_e": 0.35, "largest_move_of_a_film_atom_Å": 0.19, "it_and_its_neighbours_Å": "In 0.00 0.00 0.24; Ni 1.93 -1.28 -0.71; Ni 0.03 2.32 -0.71; Ni -0.44 -2.48 0.06; Ni -2.30 1.04 0.06; Ni -2.10 -1.10 -1.21; Ni 1.87 0.99 -1.81"}}, {"site_under_the_outermost_atoms_Å": 3.1, "the_guest_lies": "in the site", "formation_energy_eV": {"rev-vdW-DF2": -0.09, "RPBE": 0.31, "BEEF-vdW": 0.01, "r²SCAN+rVV10": 0.1, "range": "0.40 eV, 314% of their mean size", "signs": "differ"}, "energy_over_that_at_3.5_Å_eV": {"rev-vdW-DF2": 0.09, "RPBE": 0.05, "BEEF-vdW": 0.05, "r²SCAN+rVV10": 0.07, "range": "0.04 eV, of values near zero", "signs": "agree"}, "in_rev-vdW-DF2": {"move_off_the_site_Å": 0.04, "height_over_the_clean_face's_outermost_atoms_Å": -3.05, "nearest_neighbours_Å": {"Ni": [2.47, 2.47, 2.47, 2.48, 2.53, 2.53, 2.54, 2.62, 2.69, 2.69]}, "bader_charge_e": 0.43, "largest_move_of_a_film_atom_Å": 0.26, "it_and_its_neighbours_Å": "In 0.00 0.00 -3.05; Ni 2.18 1.15 -2.91; Ni -0.18 -2.33 -3.85; Ni -2.03 1.17 -3.85; Ni -2.08 -1.10 -2.26; Ni -0.24 2.08 -1.62; Ni 1.58 -1.37 -1.62; Ni -0.30 -0.16 -5.57; Ni -0.31 -0.16 -0.45; Ni 2.09 -1.05 -4.38; Ni 0.32 2.32 -4.38"}}, {"site_under_the_outermost_atoms_Å": 3.5, "the_guest_lies": "in the site", "formation_energy_eV": {"rev-vdW-DF2": -0.18, "RPBE": 0.25, "BEEF-vdW": -0.04, "r²SCAN+rVV10": 0.03, "range": "0.43 eV, 344% of their mean size", "signs": "differ"}, "in_rev-vdW-DF2": {"move_off_the_site_Å": 0.07, "height_over_the_clean_face's_outermost_atoms_Å": -3.46, "nearest_neighbours_Å": {"Ni": [2.45, 2.48, 2.48, 2.5, 2.53, 2.53, 2.53, 2.64, 2.64, 2.84]}, "bader_charge_e": 0.43, "largest_move_of_a_film_atom_Å": 0.31, "it_and_its_neighbours_Å": "In 0.00 0.00 -3.46; Ni 2.16 1.14 -3.73; Ni -0.28 -2.37 -2.79; Ni -2.11 1.10 -2.79; Ni -0.47 -0.25 -1.02; Ni -0.38 2.07 -4.86; Ni 1.50 -1.48 -4.86; Ni -2.09 -1.10 -4.38; Ni 2.04 -1.16 -2.26; Ni 0.19 2.34 -2.26; Ni -0.32 -0.17 -6.28"}}], "doubts": ["Some of these results are doubtful; see the notes after them."], "notes_on_the_results": {"doubts": ["The clean slab may be a magnet, as its test with spin gave no usable energy.", "The state at 0.6 Å may be a magnet, as its test with spin gave no usable energy."]}, "run_times": ["rev-vdW-DF2 single points on a crystal at several volumes in VASP, 2 runs (2 to 12 atoms): 395 to 1,033 s each on 16 vCPUs (AMD EPYC).", "RPBE single points on a crystal at several volumes in VASP, 2 runs (2 to 12 atoms): 23 to 621 s each on 16 vCPUs (AMD EPYC).", "BEEF-vdW single points on a crystal at several volumes in VASP, 2 runs (2 to 12 atoms): 395 to 1,097 s each on 16 vCPUs (AMD EPYC).", "r²SCAN+rVV10 single points on a crystal at several volumes in VASP, 2 runs (2 to 12 atoms): 367 to 1,146 s each on 16 vCPUs (AMD EPYC).", "a search with the learned potential PET-MAD, 4 runs (60 atoms): 59 to 76 s each on 16 vCPUs (AMD EPYC).", "rev-vdW-DF2 relaxation of a slab in VASP, with the learned potential PET-MAD choosing the steps, 5 runs (60 atoms): 549 to 1,276 s each on 16 vCPUs (AMD EPYC).", "rev-vdW-DF2 single point on a slab in VASP, with Bader's charges by critic2, 4 runs (60 atoms): 460 to 727 s each on 16 vCPUs (AMD EPYC).", "RPBE, BEEF-vdW and r²SCAN+rVV10 single points on a slab in VASP, 4 runs (60 atoms): 3,160 to 3,981 s each on 16 vCPUs (AMD EPYC, Intel Xeon).", "rev-vdW-DF2 test for spin in VASP, 4 runs (60 atoms): 4,209 to 6,579 s each on 16 vCPUs (AMD EPYC).", "rev-vdW-DF2 relaxation of a molecule, and its single points in four functionals, in VASP, 2 runs (2 to 4 atoms): 132 to 344 s each on 16 vCPUs (AMD EPYC)."]}